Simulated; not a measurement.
{"formula": "CaI2", "space_group": "P-3m1", "property": "an insulator's quasiparticle gap, as photoemission measures it", "method": {"name": "a repeat of G₀W₀, starting from the crystal as relaxed in r²SCAN+rVV10", "program": "VASP 6.6.1", "settings": {"start": "r²SCAN"}, "as_run": ["G₀W₀ was repeated only on a coarser k-mesh and with the smaller bases, with no estimate of the repeat's own error. The corrections for finer meshes and for the largest basis are our DFT code's in both results, and are unchecked."], "by_quantity": ["band gap, least direct gap: G₀W₀ from r²SCAN"], "the_first_calculation_in_general": "One step of many-body perturbation theory corrects a starting functional's band edges for screened exchange and correlation. Excitons, phonons and spin–orbit coupling, which usually lower absorption edges, are left out. Started from r²SCAN it averaged 0.1 eV above 24 simple solids' measured gaps, and started from HSE06 0.3, scattering by 0.2. From r²SCAN, shallow filled d levels left gaps too narrow, by 1.4 eV in CuCl and 0.5 in ZnO, probably partly because our basis is incomplete. Our DFT code calculates the quasiparticle levels. Our own scripts extrapolate them in plane waves and k-points, interpolate the corrections onto the crystal's denser bands, and for heavy atoms may estimate spin–orbit coupling from its effect in r²SCAN."}, "notes": ["VASP repeated G₀W₀ from r²SCAN on the ground state's structure, with its own PAW files, on 32 k-points. VASP also repeated the runs that extrapolate the basis, up to a cutoff of 165 eV in the screening, on a coarse mesh. The corrections for finer meshes and higher cutoffs are our DFT code's."], "caution": "Some of these results are doubtful; see the notes after them.", "structure": {"cell": {"a": 4.468, "c": 6.973}, "sites": [["Ca", "1a", 0, 0, 0], ["I", "2d", "1/3", "2/3", 0.2541]], "relaxed_in": "r²SCAN+rVV10", "starting_structure": "a calculated one from the Materials Project"}, "values": {"band_gap_by_G₀W₀_from_r²SCAN_in_eV": 6.2, "least_direct_gap_by_G₀W₀_from_r²SCAN_in_eV": 6.78, "excess_of_the_least_direct_gap_over_the_band_gap_by_G₀W₀_from_r²SCAN_in_eV": 0.58}, "notes_on_the_results": {"notes": ["Band gap by G₀W₀: 6.20 eV with VASP's runs in place of those of our DFT code, against 6.08 from our DFT code alone. The least direct gap is 6.78 eV, against 6.67.", "G₀W₀ was repeated only on a coarser k-mesh and with the smaller bases, with no estimate of the repeat's own error. The corrections for finer meshes and for the largest basis are our DFT code's in both results, and are unchecked."]}, "run_times": {"this_calculation": ["VASP, G₀W₀@r²SCAN quasiparticle energies with their ground state, 4 runs (3 atoms): from 87 s (2×2×2 k-mesh, 304 bands, 100 eV screening cutoff) to 3.8 min (32 k-points, 304 bands, 100 eV screening cutoff) on 16 vCPUs, summing to 8.9 min."]}}